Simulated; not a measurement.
{"material": "amorphous SiO₂/largely crystalline HfO₂ with an oxide layer of 75% Y and 25% Eu", "family": "dipole layers between amorphous silica and largely crystalline hafnia", "design": {"dopant": "Y", "codopant": "Eu", "share": 25}, "added_cations_1e14_per_cm2": {"Eu": 1.81, "Y": 5.44}, "method": "Learned potentials made this structure. NEP89 quenched the two films, and PET-MAD relaxed them, and then, with every mass set to 25 u, melted the middle of the stack at 5000 K, held it at 3200 K for 4.5 ps, cooled it to 1400 K in 9 ps and then to 100 K, and relaxed it. r²SCAN in VASP at 420 eV (PAW, Γ point, dipole correction) then relaxed it for up to 12 steps, towards 0.12 eV/Å. Atoms tagged 0 stayed where the potentials put them, and those tagged 2 moved as one body. A threshold shift is the vacuum step of a blank, which is the same stack with a layer of HfO₂, less this stack's. The learned potential is poor for open 4f shells, so it melted Y in place of Eu, and only the DFT relaxation tells the two apart. There Eu is trivalent, with its 4f electrons held in the core, so their levels are left out of the gap. Our DFT code has no PAW file of Eu, Gd or Yb with 4f in the core, so VASP calculated these cells. The undoped ones are our DFT code's.", "check_against_measurements": "This method missed its check: for six elements, differences between mean shifts were 0.32 V off, where 0.25 was allowed and predicting no change gives 0.44. That supports a large change's direction, and not its size. The other quantities are unchecked. No measured shift was compared for Eu. Measured with Y alone, in other stacks: −0.14 V for 0.1 nm of its oxide, and −0.22 V for 0.7 nm (Zheng et al., IEEE Transactions on Electron Devices, 2022).", "limits": "There is no silicon channel, gate metal or fixed charge, and the layer was put at the interface by hand. The potentials have no explicit long-range electrostatics. PET-MAD's energies favour large dipoles more than r²SCAN's do, so it probably exaggerates differences between layers. The slab's free faces can set its gap. The melt's height is fixed by an assumed volume for each oxide, which the added thickness mostly repeats.", "note": "This is one small glass. Its step scatters from glass to glass by 0.6 to 1.2 V, depending on the layer, so only the mean of many is a prediction. A state's shares are of its weight inside VASP's PAW spheres, and another division would give other shares.", "zero_of_the_shifts": "The blank only adds HfO₂ to HfO₂, which should shift nothing, yet its vacuum step lies 0.26 ± 0.05 V from that of the stack with no layer, for an unknown cause. So the zero of these shifts is unsure by about that much, and those from the blank were mostly more negative than the measured ones.", "threshold_shift_of_all_cells_V": {"mean": -0.601, "standard_error": 0.073, "cells": 128, "mean_from_the_stack_with_no_layer": -0.336}, "r2SCAN": {"vacuum_step_hafnia_less_silica_eV": -1.777, "slab_gap_eV": 4.411, "highest_filled_state_shares": {"Si": 0.01, "O": 0.93, "Hf": 0.01, "Eu": 0.02, "Y": 0.04}, "lowest_empty_state_shares": {"Si": 0.01, "O": 0.22, "Hf": 0.52, "Eu": 0.07, "Y": 0.18}, "threshold_shift_V": -0.528, "largest_force_left_eV_per_angstrom": 0.119, "dopants": {"Eu": {"effective_coordination_number": 4.82, "oxygen_bond_angstrom": 2.256, "share_of_its_oxygens_on_Si": 0.5, "share_of_its_oxygens_on_Hf": 0.4}, "Y": {"effective_coordination_number": 4.49, "oxygen_bond_angstrom": 2.219, "share_of_its_oxygens_on_Si": 0.57, "share_of_its_oxygens_on_Hf": 0.35}}, "Si_O_Si_bridges": 42, "oxygens_on_one_Si": 12, "O_O_bonds": 0}, "structure_from_the_learned_potentials": {"cell_angstrom": [10.5, 10.5, 29.0], "elements": "Si O Si Si Si O O Si O O Si O O O O O Si O Si O O O O Si O Si Si O O O O Si O O O Si Si Si O O O Si Si Si Si O Si O O O O O O Si O O Si O O O O O O O O O Si O O Si O O Hf Hf O O O O Hf O Hf O O O O O O O Hf O O O O Hf Hf O O O Hf Hf O O Hf Hf O O O Hf O O O O O O O Hf Hf O Hf O O O O O O O O Hf O Hf O Hf Hf O O Hf O Hf O Hf O Hf Hf O O Eu O Y Y O O O O Y Y Eu O O O Y O O O Y", "tags": "00010100000110000111010101100011010000111011011010101100001101001110101121222121112211121121222212212221221122112221221111221112121121122122111111111111111111111111", "positions_angstrom": [[4.517, 4.554, 6.119], [3.075, 4.313, 6.812], [4.161, 9.939, 6.136], [6.397, 8.812, 12.238], [8.043, 7.101, 6.201], [4.216, 0.847, 10.148], [4.951, 3.144, 5.462], [3.866, 0.668, 8.617], [1.1, 3.578, 8.479], [8.564, 9.489, 8.567], [5.426, 1.963, 6.479], [8.61, 0.957, 10.531], [9.399, 2.693, 14.708], [9.339, 2.092, 8.207], [1.422, 2.11, 6.371], [8.844, 5.83, 5.605], [1.598, 0.598, 6.952], [5.351, 10.088, 12.423], [4.135, 10.071, 13.508], [7.301, 9.262, 10.97], [9.036, 8.365, 6.263], [8.034, 6.045, 11.241], [6.899, 2.22, 7.045], [9.254, 5.957, 12.298], [2.257, 0.732, 8.431], [6.386, 6.065, 11.118], [8.563, 9.877, 10.169], [7.51, 6.721, 7.699], [4.508, 1.939, 7.833], [8.569, 0.456, 6.31], [5.861, 4.803, 12.034], [10.119, 8.99, 12.472], [5.689, 4.797, 7.226], [4.65, 3.076, 13.54], [2.621, 10.382, 5.916], [6.006, 6.187, 7.998], [9.541, 4.578, 6.32], [8.461, 1.982, 6.826], [6.845, 3.71, 14.43], [5.901, 5.887, 9.588], [9.837, 9.184, 10.893], [9.264, 9.726, 7.1], [1.592, 4.96, 12.559], [2.171, 7.808, 13.258], [1.624, 3.633, 6.926], [9.683, 3.369, 10.385], [9.325, 2.131, 11.396], [5.227, 0.574, 5.664], [5.721, 7.424, 11.672], [0.638, 4.596, 6.061], [0.161, 5.334, 11.836], [5.017, 7.252, 7.277], [0.12, 1.701, 12.212], [5.545, 4.436, 13.613], [9.304, 4.631, 7.954], [4.519, 5.859, 5.128], [5.155, 7.275, 5.651], [0.322, 10.137, 7.145], [9.445, 9.894, 13.59], [3.62, 8.516, 13.458], [6.736, 7.377, 5.267], [2.42, 6.372, 12.556], [4.384, 8.617, 5.229], [4.37, 9.854, 7.775], [9.578, 7.441, 12.909], [8.2, 2.817, 12.387], [8.373, 3.544, 13.835], [8.979, 3.137, 5.804], [1.246, 8.856, 12.463], [10.008, 3.449, 8.839], [3.107, 0.794, 13.201], [8.795, 5.146, 13.652], [3.694, 2.74, 22.352], [1.976, 4.506, 19.856], [8.937, 1.329, 21.867], [3.696, 1.368, 23.826], [1.947, 3.858, 22.05], [3.648, 8.324, 20.207], [0.195, 2.743, 22.348], [7.233, 3.014, 20.196], [5.457, 9.573, 19.892], [1.8, 3.181, 18.287], [5.443, 1.329, 21.866], [3.692, 6.627, 23.797], [9.144, 0.585, 18.085], [3.612, 2.086, 16.399], [10.07, 9.151, 16.154], [1.949, 9.114, 22.038], [5.452, 4.352, 19.73], [3.89, 0.256, 19.442], [7.195, 4.188, 23.871], [0.191, 3.032, 20.288], [3.691, 4.185, 23.872], [0.198, 7.998, 22.318], [5.443, 5.336, 23.436], [8.943, 3.855, 22.055], [7.154, 1.346, 16.413], [3.7, 9.424, 23.856], [8.948, 0.073, 23.444], [0.096, 6.94, 18.506], [5.442, 3.856, 22.06], [0.197, 4.188, 23.865], [7.197, 7.994, 22.322], [3.47, 1.959, 18.342], [0.194, 6.628, 23.79], [5.44, 6.583, 21.844], [1.813, 0.577, 18.146], [8.89, 4.469, 19.857], [5.452, 9.112, 22.041], [1.947, 6.587, 21.84], [1.844, 8.44, 18.218], [9.034, 3.105, 18.301], [7.192, 1.37, 23.828], [0.199, 9.425, 23.856], [0.197, 1.369, 23.817], [8.961, 9.67, 19.738], [3.699, 7.995, 22.32], [7.192, 6.628, 23.799], [7.395, 1.875, 18.355], [3.745, 5.503, 19.993], [0.087, 6.43, 16.52], [8.938, 8.286, 18.365], [8.939, 6.584, 21.841], [7.201, 9.424, 23.862], [7.109, 5.49, 20.02], [3.642, 3.034, 20.173], [0.226, 8.316, 20.2], [1.946, 5.336, 23.429], [4.983, 5.651, 14.46], [7.192, 2.741, 22.353], [0.2, 0.286, 20.051], [7.188, 6.993, 18.48], [8.944, 5.335, 23.431], [0.205, 5.507, 19.967], [8.852, 5.81, 18.339], [5.45, 0.073, 23.445], [1.95, 1.331, 21.865], [0.2, 1.816, 18.689], [8.947, 9.113, 22.039], [1.95, 0.074, 23.442], [7.204, 8.308, 20.228], [1.942, 9.698, 19.774], [3.786, 7.019, 18.514], [5.436, 5.786, 18.183], [4.725, 10.169, 15.016], [9.133, 7.477, 15.278], [5.451, 8.406, 18.292], [5.443, 7.644, 15.294], [5.342, 1.821, 15.337], [2.297, 3.702, 11.864], [6.915, 8.412, 13.718], [2.034, 5.854, 18.205], [5.482, 2.798, 18.278], [1.18, 2.219, 13.964], [3.831, 2.238, 11.65], [2.02, 5.808, 15.909], [7.061, 0.254, 19.512], [0.797, 0.951, 15.601], [1.402, 4.5, 14.133], [9.157, 0.524, 15.55], [1.538, 7.657, 14.729], [7.256, 7.236, 16.395], [3.603, 7.249, 16.487], [1.623, 9.542, 16.263]]}, "structure_after_r2SCAN": {"cell_angstrom": [10.5, 10.5, 29.0], "elements": "Si O Si Si Si O O Si O O Si O O O O O Si O Si O O O O Si O Si Si O O O O Si O O O Si Si Si O O O Si Si Si Si O Si O O O O O O Si O O Si O O O O O O O O O Si O O Si O O Hf Hf O O O O Hf O Hf O O O O O O O Hf O O O O Hf Hf O O O Hf Hf O O Hf Hf O O O Hf O O O O O O O Hf Hf O Hf O O O O O O O O Hf O Hf O Hf Hf O O Hf O Hf O Hf O Hf Hf O O Eu O Y Y O O O O Y Y Eu O O O Y O O O Y", "tags": "00010100000110000111010101100011010000111011011010101100001101001110101121222121112211121121222212212221221122112221221111221112121121122122111111111111111111111111", "positions_angstrom": [[4.517, 4.554, 6.119], [3.075, 4.313, 6.812], [4.161, 9.939, 6.136], [6.619, 8.747, 12.325], [8.043, 7.101, 6.201], [4.269, 0.78, 10.142], [4.951, 3.144, 5.462], [3.866, 0.668, 8.617], [1.1, 3.578, 8.479], [8.564, 9.489, 8.567], [5.426, 1.963, 6.479], [8.924, 0.862, 10.547], [9.558, 2.646, 14.728], [9.339, 2.092, 8.207], [1.422, 2.11, 6.371], [8.844, 5.83, 5.605], [1.598, 0.598, 6.952], [5.496, 9.954, 12.478], [4.27, 10.005, 13.552], [7.541, 9.241, 11.092], [9.036, 8.365, 6.263], [8.212, 5.896, 11.066], [6.899, 2.22, 7.045], [9.479, 5.855, 12.076], [2.257, 0.732, 8.431], [6.56, 5.98, 11.076], [8.74, 9.805, 10.157], [7.51, 6.721, 7.699], [4.508, 1.939, 7.833], [8.569, 0.456, 6.31], [6.058, 4.698, 11.972], [10.339, 8.848, 12.225], [5.689, 4.797, 7.226], [4.796, 3.075, 13.572], [2.621, 10.382, 5.916], [6.006, 6.187, 7.998], [9.541, 4.578, 6.32], [8.461, 1.982, 6.826], [7.046, 3.756, 14.385], [5.93, 5.908, 9.592], [10.061, 8.998, 10.639], [9.264, 9.726, 7.1], [1.847, 4.835, 12.296], [2.329, 7.668, 13.164], [1.624, 3.633, 6.926], [9.7, 3.356, 10.394], [9.544, 2.079, 11.414], [5.227, 0.574, 5.664], [6.022, 7.33, 11.771], [0.638, 4.596, 6.061], [0.419, 5.318, 11.618], [5.017, 7.252, 7.277], [0.405, 1.847, 12.208], [5.728, 4.42, 13.566], [9.304, 4.631, 7.954], [4.519, 5.859, 5.128], [5.155, 7.275, 5.651], [0.322, 10.137, 7.145], [9.705, 9.946, 13.172], [3.705, 8.456, 13.55], [6.736, 7.377, 5.267], [2.671, 6.252, 12.483], [4.384, 8.617, 5.229], [4.37, 9.854, 7.775], [9.685, 7.363, 12.694], [8.349, 2.607, 12.43], [8.556, 3.467, 13.799], [8.979, 3.137, 5.804], [1.46, 8.684, 12.277], [10.008, 3.449, 8.839], [3.269, 0.74, 13.205], [9.044, 5.034, 13.451], [3.564, 2.229, 22.099], [1.846, 4.034, 19.657], [8.808, 0.818, 21.614], [3.566, 0.857, 23.574], [1.817, 3.347, 21.797], [3.519, 7.847, 19.971], [0.066, 2.232, 22.095], [7.071, 2.502, 19.937], [5.322, 9.104, 19.657], [1.642, 2.73, 18.114], [5.313, 0.818, 21.613], [3.562, 6.116, 23.544], [8.984, 0.129, 17.951], [3.282, 1.93, 16.134], [9.696, 8.905, 15.785], [1.819, 8.604, 21.785], [5.335, 3.839, 19.482], [3.806, -0.218, 19.135], [7.065, 3.677, 23.618], [0.042, 2.521, 20.062], [3.561, 3.674, 23.62], [0.068, 7.487, 22.066], [5.313, 4.825, 23.183], [8.813, 3.344, 21.803], [7.16, 1.116, 16.15], [3.571, 8.913, 23.604], [8.818, -0.438, 23.191], [-0.02, 6.488, 18.35], [5.313, 3.345, 21.807], [0.067, 3.677, 23.612], [7.068, 7.483, 22.07], [3.287, 1.516, 18.079], [0.064, 6.117, 23.537], [5.31, 6.072, 21.591], [1.708, 0.136, 17.962], [8.784, 3.976, 19.63], [5.322, 8.601, 21.788], [1.817, 6.076, 21.587], [1.626, 8.015, 18.012], [8.92, 2.65, 18.081], [7.062, 0.859, 23.575], [0.069, 8.914, 23.604], [0.067, 0.858, 23.564], [8.818, 9.215, 19.52], [3.569, 7.484, 22.067], [7.062, 6.117, 23.546], [7.319, 1.392, 18.118], [3.642, 4.984, 19.797], [0.01, 6.241, 16.341], [8.838, 7.831, 18.165], [8.809, 6.073, 21.588], [7.071, 8.914, 23.609], [6.991, 4.967, 19.8], [3.54, 2.521, 19.909], [0.102, 7.827, 20.002], [1.816, 4.825, 23.176], [5.167, 5.681, 14.327], [7.062, 2.231, 22.1], [0.08, -0.212, 19.805], [7.092, 6.504, 18.307], [8.814, 4.825, 23.178], [0.078, 5.0, 19.775], [8.757, 5.345, 18.145], [5.32, -0.437, 23.192], [1.821, 0.82, 21.612], [0.064, 1.339, 18.44], [8.817, 8.602, 21.786], [1.82, -0.437, 23.189], [7.066, 7.82, 20.0], [1.813, 9.235, 19.556], [3.696, 6.515, 18.342], [5.322, 5.286, 18.001], [4.837, 10.129, 15.064], [8.869, 7.091, 15.039], [5.335, 7.924, 18.054], [5.354, 7.588, 15.377], [5.265, 1.858, 15.415], [2.671, 3.783, 11.44], [7.128, 8.409, 13.841], [1.912, 5.422, 18.056], [5.346, 2.3, 17.903], [1.353, 1.978, 14.116], [4.031, 2.212, 11.627], [1.918, 5.499, 15.694], [6.901, -0.248, 19.245], [0.616, 0.648, 15.596], [1.604, 4.237, 13.818], [9.01, 0.307, 15.084], [1.545, 7.454, 14.555], [7.106, 6.796, 16.299], [3.533, 6.842, 16.367], [1.239, 9.126, 16.11]]}, "run_times": ["melt and quench of 2 cells with the learned potential PET-MAD, 64 runs (164 atoms): 2,312 to 5,777 s each on 4 vCPUs (AMD EPYC, Intel Xeon).", "r²SCAN relaxation in VASP, 128 runs (164 atoms): 1,114 to 4,416 s each on 16 vCPUs (AMD EPYC, Intel Xeon).", "HSE06 single point in VASP, 4 runs (164 atoms): 1,417 to 2,151 s each on 16 vCPUs (AMD EPYC)."]}